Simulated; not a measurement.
{"formula": "GaCr(BO3)2", "space_group": "R-3", "property": "lattice thermal conductivity", "of": {"temperature_K": 300}, "method": {"name": "the phonons' Boltzmann equation with three-phonon, four-phonon and isotope scattering but none by spins, and wave-like tunnelling between branches, on forces from r²SCAN+U", "program": "The DFT code, phono3py 4.13 and FourPhonon 1.3, with our own scripts for the force constants", "known_error": "In our test of r²SCAN near 300 K on 44 crystals that are bonded in three dimensions, it lay typically 13% above single crystals' measured values and 50% above polycrystals', and one in ten was off by a factor of 2. None of those was a metal or a magnet, or held hydrogen."}, "notes": ["The conductivity is a mean over directions, for the perfect lattice as it is at 0 K, whether or not that survives to this temperature.", "The force constants were fitted to the forces in 142 randomly displaced supercells, with Born charges found by perturbation theory with PBEsol+U, on the crystal as relaxed in that, with a U of 2.8 eV on Cr.", "The forces are those of the ferromagnetic state that was calculated, at 0 K. Heat that the spins carry is left out, and so is their scattering of phonons. That scattering would lower the lattice's part, above all where the spins are disordered. In our test at 300 K, MnF₂, MnO and MnTe, and NiO and Fe₂O₃ with a U, came out at 0.7 to 1.4 times their measured conductivities, but Cr₂O₃ at 3.4 times.", "The strongest bonds set the cubic forces' share, which says little of a loosely held atom.", "The carriers' medians are weighted by the heat that each mode carries, and that of the free path needn't be the product of the other two. These medians follow whichever modes still carry the heat, so more scattering can raise them.", "Branches are counted from the lowest at each wavevector.", "The phonons' mesh has 1,089 wavevectors, and a listed mode's share of the heat is that of all its equivalent wavevectors together. The modes nearest Γ also stand for the longer waves that the mesh misses, so their shares, and those of the lowest frequencies, depend on the mesh.", "Tunnelling between branches is in the conductivity, and is left out of the shares of the heat and of the medians.", "The grains' walls are taken to scatter every phonon. The values by axis within one grain include tunnelling.", "The crystal is taken as perfectly ordered, and any mixing of its elements on one kind of site, as in a solid solution, would usually lower the conductivity, and greatly if their masses differ widely.", "The heat capacity and the diffusivity too are the vibrations' alone.", "Wavevectors q are in the reciprocal axes of the conventional cell.", "The remaining notes are on the crystal's structure and ground state.", "In our tests on oxides, the gap in r²SCAN with a U missed measured ones by 0.5 eV on average, and was about as often too wide as too narrow.", "r²SCAN+U can choose the wrong magnetic order, or give one to a crystal that really has none."], "structure": {"cell": {"a": 4.579, "c": 14.253}, "sites": [["Ga", "3a", 0, 0, 0], ["Cr", "3b", 0, 0, 0.5], ["B", "6c", 0, 0, 0.2505], ["O", "18f", 0.0011, 0.3011, 0.7495]], "relaxed_in": "r²SCAN+U (U = 1 eV on Cr)", "starting_structure": "a calculated one from the Alexandria database"}, "values": {"conductivity_W_per_m_K": 24, "conductivity_by_axis_W_per_m_K": {"a": 25, "b": 25, "c": 22}, "isotopically_pure_conductivity_W_per_m_K": 24, "conductivity_in_100_nm_grains_W_per_m_K": 13, "conductivity_by_axis_within_one_100_nm_grain_W_per_m_K": {"a": 14, "b": 14, "c": 12}, "frequency_below_which_heat_is_carried_in_100_nm_grains_cm-1": {"50%": 147, "90%": 329}, "percent_of_heat_by_the_lowest_three_branches_in_100_nm_grains": 71, "lattice_thermal_diffusivity_mm2_per_s": 8.3, "isochoric_heat_capacity_MJ_per_m3_K": 2.87, "heat_carriers": {"median_free_path_nm": 69, "median_speed_km_per_s": 4.8, "median_lifetime_ps": 13, "percent_of_heat_capacity_that_carries_half_the_heat": 1.0}, "frequency_below_which_heat_is_carried_cm-1": {"50%": 118, "90%": 281}, "percent_of_heat_by_frequency_cm-1": {"0 to 50": 8, "50 to 100": 37, "100 to 150": 25, "150 to 200": 13, "200 to 250": 5, "250 to 300": 5, "300 to 350": 4, "over 350": 4}, "percent_of_heat_by_branch": {"1": 27, "2": 28, "3": 28, "4": 3, "5": 2, "6": 2, "7 to 30": 10}, "modes_that_carry_the_most_heat": [{"branch": 3, "at": "q = (1/11, 0, 0)", "equivalent_wavevectors": 6, "frequency_cm-1": 76, "speed_km_per_s": 9.8, "lifetime_ps": 30, "percent_of_heat": 5.5}, {"branch": 2, "at": "q = (1/11, 0, 0)", "equivalent_wavevectors": 6, "frequency_cm-1": 45, "speed_km_per_s": 5.9, "lifetime_ps": 71, "percent_of_heat": 4.8}, {"branch": 3, "at": "q = (0, 0, 1/3)", "equivalent_wavevectors": 2, "frequency_cm-1": 61, "speed_km_per_s": 7.8, "lifetime_ps": 99, "percent_of_heat": 4.4}, {"branch": 2, "at": "q = (1/11, 0, 1/3)", "equivalent_wavevectors": 6, "frequency_cm-1": 54, "speed_km_per_s": 5.0, "lifetime_ps": 79, "percent_of_heat": 3.4}, {"branch": 3, "at": "q = (0, 1/11, 1/3)", "equivalent_wavevectors": 6, "frequency_cm-1": 91, "speed_km_per_s": 8.3, "lifetime_ps": 25, "percent_of_heat": 2.9}, {"branch": 1, "at": "q = (0, 1/11, 1/3)", "equivalent_wavevectors": 6, "frequency_cm-1": 56, "speed_km_per_s": 5.0, "lifetime_ps": 57, "percent_of_heat": 2.5}, {"branch": 3, "at": "q = (1/11, 0, 1/3)", "equivalent_wavevectors": 6, "frequency_cm-1": 99, "speed_km_per_s": 9.0, "lifetime_ps": 14, "percent_of_heat": 1.9}, {"branch": 1, "at": "q = (1/11, 0, 1/3)", "equivalent_wavevectors": 6, "frequency_cm-1": 51, "speed_km_per_s": 4.8, "lifetime_ps": 46, "percent_of_heat": 1.9}], "heat_capacity_weighted_anharmonic_linewidth_percent_of_frequency": 0.79, "cubic_forces_at_classical_thermal_displacements_percent_of_harmonic": 12, "four_phonon_percent_of_heat_carrying_phonons_scattering": 3, "tunnelling_percent_of_conductivity": 1}, "ground_state": {"method": "r²SCAN+U", "program": "dft", "energy_above_hull_meV_per_atom": 0, "magnetic_order": "ferromagnetic"}, "notes_on_the_results": {"notes": ["The conductivity would be 3% higher without four-phonon scattering, and 1% higher in the relaxation-time approximation.", "Our own correction for the longest sound waves, which phono3py's mesh samples poorly, gives 13% of the conductivity.", "By the fitted force constants, the lowest optical mode at Γ is 247 cm⁻¹, moving the atoms mostly perpendicular to c, with 56% of its kinetic energy on Ga, 28% on O and 15% on Cr; and the lowest mode of the waves that double the cell, at q = (0, 0, 3/2), is 157 cm⁻¹, moving the atoms mostly perpendicular to c, with 67% of its kinetic energy on Ga and 26% on O. A mode can be low because its atoms are heavy, so these shares needn't show which atom is held most loosely.", "A separate calculation of its harmonic spectrum, by frozen waves, found no imaginary mode at its own wavevectors."]}, "run_times": {"this_property": ["Drawing of randomly displaced supercells: 2 s on 4 vCPUs (AMD EPYC).", "r²SCAN+U single point, 100 runs (spin-polarised): from 8 s (40 atoms, 12 k-points) to 22 s (50 atoms, 16 k-points) on 16 vCPUs (AMD EPYC), summing to 22 min.", "r²SCAN+U single point, 46 runs (spin-polarised): from 16 s (30 atoms, 12 k-points) to 34 s (30 atoms, 18 k-points) on 4 vCPUs (AMD EPYC), summing to 17 min.", "PBEsol+U single point, 2 runs (10 atoms, spin-polarised): 6 s (100 k-points) and 13 s (448 k-points) on 4 vCPUs (AMD EPYC).", "PBEsol+U relaxation (10 atoms, 100 k-points, spin-polarised, 5 steps): 10 s on 4 vCPUs (AMD EPYC).", "PBEsol+U single point with band energies (10 atoms, 448 k-points, bands at 140 k-points, spin-polarised): 9 s on 16 vCPUs (AMD EPYC).", "PBEsol+U single point with band energies, 2 runs (10 atoms, 448 k-points, spin-polarised): 12 s (bands at 38 k-points) and 15 s (bands at 57 k-points) on 4 vCPUs (AMD EPYC).", "PBEsol+U DFPT permittivity and Born charges with their ground state (10 atoms, 100 k-points, 144-point k-mesh for the field's response in a reduced basis, 720-point k-mesh for the sum of the electric susceptibility, spin-polarised): 90 s on 16 vCPUs (Intel Xeon).", "phono3py and FourPhonon, phonon Boltzmann transport with three-phonon scattering and randomly sampled four-phonon processes, after a fit of force constants to given forces (10 atoms, 1,089 three-phonon q-points): 4.2 min on 16 vCPUs (AMD EPYC).", "Together these used 8.6 vCPU-hours."]}}